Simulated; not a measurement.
{"fragment": "Ru(CH3C(O)CC(CH3)O)(acac)", "formula": "RuC10H13O4", "abbreviations": {"acac": "acetylacetonate, C5H7O2"}, "face": "RuAl(100)", "about": "Part of a network of reactions for the thermal atomic layer deposition of RuAl on itself. The slab was cut from the crystal at rev-vdW-DF2's lattice (a = 2.993 Å), and is 8.8 Å thick, with its lowest 57% of atoms held and Al outermost. In rev-vdW-DF2 it had the lowest surface energy of 8 endings of 5 low-index faces that aren't polar, each in its smallest cell, at chemical potentials midway between those of the film's equilibria with its two neighbouring solids. In rev-vdW-DF2's tests of this slab with Cl, CO and an adatom, a finer k-mesh than the energies' moved an energy of adsorption by up to 0.02 eV (0.9%), a wider cell (where the site was the same) by 0.02 eV (0.9%), and more held layers by 0.02 eV (1.2%), where the percentages are of those energies' mean size.", "method": "Plane-wave PAW DFT. rev-vdW-DF2 made the structures and vibrations, from starts that learned potentials proposed, and r²SCAN+rVV10, optB88-vdW and RPBE are single points on those structures. optB88-vdW is close kin to rev-vdW-DF2, so their agreement shows little, and RPBE has no dispersion, so it binds large fragments too weakly. A star marks what is adsorbed. Each fragment is alone in its cell on a clean face, where a film that grows is crowded and rough. Energies are electronic, with no zero-point energy unless they say so. The slab is Al72Ru54, with its lowest 72 atoms held, in a cell of 1.61 nm² by 27.5 Å, with a dipole correction. Its k-mesh is 2×2 shifted for structures and 3×3 for energies, which are extrapolated from a Gaussian smearing of 0.2 eV. Each energy had a search for lower electronic states. rev-vdW-DF2's also tested for a magnet, and the other methods have spin only where it found one. Free molecules and solids were relaxed in rev-vdW-DF2 too, in cells and meshes of their own, and each method has one cutoff for them and the slab. Atoms count as bonded within 1.22 times the sum of their covalent radii plus 0.1 Å, and hollows of different stacking aren't told apart. Wavenumbers are with the slab held still, so by the reduced mass the stretch of a bond to one of its atoms is too low, by up to about half where that atom is much the lighter.", "search": "The learned potential PET-MAD relaxed 112 starts, which were made by docking it at random sites. It then tried 96 changes to the lowest. Another learned potential relaxed 144 more starts. DFT relaxed 3 of the proposed structures. Its state came from none of those searches' starts, but from a second search or a saddle's descent.", "known_errors": ["Against 9 binding energies of H, O and small molecules on Ru, Rh and Ir, derived from measurements, the mean absolute error was 0.33 eV (29% of the mean size) in rev-vdW-DF2, 0.49 (43%) in r²SCAN+rVV10, 0.33 (29%) in optB88-vdW and 0.29 (25%) in RPBE. In rev-vdW-DF2, all of them were too strong. RPBE's error is mostly that of NH₃ and two alkanes, which it binds too weakly or not at all. In rev-vdW-DF2, 7 differences between them of over 0.2 eV (0.61 on average) were 25% off, and 100% had the right sign. So rev-vdW-DF2 missed our pass mark (0.2 eV and 25%, with differences under 50% off and 85% right in sign). Trends between faces are barely tested. No measured case had a halogen, a precursor or a large ligand, or was on Mo or a compound.", "In all 26 whole reactions that were checked against tabulated enthalpies (of metal halides, carbonyls and RuO₄), all four methods put the way from the gaseous precursor to the film too far uphill, by a mean 1.6 to 1.9 eV a molecule (47% to 57% of the mean size). Their spread doesn't show this error, and how it's shared among the steps is unknown.", "A random 75 early fragments were searched again, about three times as hard and from another seed. In rev-vdW-DF2 that found a state over 0.1 eV lower (3% of a mean formation energy) in 6 of them, by at most 0.8 eV. The larger ones among them had had about 50 to 65 starts on PET-MAD, where later ones have 112."], "first_starts_that_became_something_else_on_PET-MAD": {"Ru(cyclo[C(CH3)(O)C(CH3)(O)C])(acac)*": 2, "RuO(CH3CCC(CH3)O)(acac)*": 1, "RuH(CH3C(O)CC(CH3)O)2*": 1}, "formation_energy_eV": {"reaction": "Ru(solid) + 10 CH4(g) + 4 H2O(g) → Ru(CH3C(O)CC(CH3)O)(acac)* + 17.5 H2(g)", "rev-vdW-DF2": 6.53, "r²SCAN+rVV10": 8.0, "optB88-vdW": 5.87, "RPBE": 10.36, "range": "4.49 eV, 58% of their mean size (2.13 eV without RPBE)", "signs": "agree"}, "in_rev-vdW-DF2": {"bonded": "Ru to 4 Al and 1 Ru; O to 1 Al (×4); C to 1 Al", "bonds_to_the_slab_Å": {"Ru1–Al(s)": [2.36, 2.44, 3.02, 3.09], "Ru1–Ru(s)": [3.08], "O7–Al(s)": [1.82], "O15–Al(s)": [1.78], "O21–Al(s)": [1.85], "C22–Al(s)": [2.02], "O28–Al(s)": [1.85]}, "own_bonds_Å": {"C2–C6": 1.51, "C6–O7": 1.31, "Ru1–C8": 2.19, "C6–C8": 1.42, "Ru1–C10": 2.3, "C8–C10": 1.45, "C10–C11": 1.52, "C10–O15": 1.37, "C16–C20": 1.51, "C20–O21": 1.32, "Ru1–C22": 2.35, "C20–C22": 1.41, "Ru1–C23": 2.1, "C22–C23": 1.45, "C23–C24": 1.5, "Ru1–O28": 2.37, "C23–O28": 1.39}, "bader_charge_e": -4.17, "bader_charges_e": {"Ru1": -0.54, "C2": 0.02, "C6": 0.69, "O7": -1.36, "C8": -0.11, "C10": 0.5, "C11": 0.04, "O15": -1.36, "C16": 0.02, "C20": 0.67, "O21": -1.35, "C22": -0.66, "C23": 0.43, "C24": 0.04, "O28": -1.28}, "work_function_eV": {"clean": 3.39, "with_it": 3.49}, "d_band_centre_of_the_bonded_atoms_when_clean_eV": -1.23, "largest_move_of_a_slab_atom_Å": 0.26, "poses_and_their_eV_above_it_on_the_structures_mesh": [["Ru to 4 Al and 1 Ru; O to 1 Al (×4); C to 1 Al", 0.0], ["Ru to 4 Al and 1 Ru; O to 1 Al (×4); C to 1 Al (×2)", 1.02], ["Ru to 4 Al; C to 1 Al (×2); O to 1 Al (×4)", 1.2]], "structure_Å": "Ru1 0.00 0.00 1.65; C2 -3.25 -0.63 3.48; H3 -3.74 -1.29 2.75; H4 -2.52 -1.20 4.06; H5 -4.04 -0.25 4.16; C6 -2.63 0.54 2.76; O7 -3.45 1.19 1.98; C8 -1.32 0.95 3.12; H9 -0.94 0.50 4.04; C10 -0.55 2.04 2.55; C11 0.61 2.56 3.38; H12 1.09 1.77 3.96; H13 0.25 3.36 4.06; H14 1.38 3.02 2.72; O15 -1.19 3.07 1.90; C16 3.88 -0.05 4.04; H17 4.98 -0.03 4.00; H18 3.58 0.78 4.70; H19 3.54 -0.99 4.48; C20 3.34 0.20 2.65; O21 4.08 1.06 1.98; C22 2.25 -0.50 2.09; C23 1.23 -1.28 2.76; C24 1.04 -1.49 4.24; H25 1.25 -0.58 4.81; H26 1.70 -2.30 4.61; H27 0.00 -1.81 4.43; O28 0.60 -2.26 2.02; Ru(s) 0.45 -0.66 -1.32; Al(s) 0.51 -2.69 0.21; Al(s) 0.57 1.54 -0.04; Al(s) 2.51 -0.64 0.09; Al(s) -1.69 -0.72 0.04; Al(s) -3.72 1.39 0.19; Al(s) -1.57 3.46 0.21; Al(s) 4.60 1.37 0.23"}, "run_times": ["a search for a fragment's poses with the learned potential PET-MAD (154 atoms): 2,055 s on 16 vCPUs (AMD EPYC).", "relaxations with a learned potential, and not DFT (154 atoms): 38 s on one shared H100.", "rev-vdW-DF2 relaxation of a slab, 4 runs (126 to 154 atoms): 84 to 735 s each on 16 vCPUs (AMD EPYC).", "rev-vdW-DF2 single point on a slab, with a search for lower electronic states, 3 runs (126 to 154 atoms): 52 to 701 s each on 16 vCPUs (AMD EPYC, Intel Xeon).", "r²SCAN+rVV10 single point on a slab, with a search for lower electronic states, 2 runs (126 to 154 atoms): 269 to 325 s each on 16 vCPUs (AMD EPYC).", "optB88-vdW single point on a slab, with a search for lower electronic states, 2 runs (126 to 154 atoms): 91 to 294 s each on 16 vCPUs (AMD EPYC, Intel Xeon).", "RPBE single point on a slab, with a search for lower electronic states, 2 runs (126 to 154 atoms): 63 to 68 s each on 16 vCPUs (AMD EPYC).", "rev-vdW-DF2 force constants of an adsorbate by finite differences in the DFT code, 5 runs (154 atoms): 824 to 4,015 s each on 16 vCPUs (AMD EPYC, Intel Xeon)."]}